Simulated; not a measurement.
{"formula": "Lu2Ti4O11", "space_group": "C2/c", "property": "point defect", "of": {"defect": "Mg on Lu's site"}, "method": {"name": "DD-RSH-CAM supercell at one k-point, with the atoms held where r²SCAN left them after a search in PBEsol, and corrected for its size", "program": "VASP 6.6.1, with our DFT code for the band gap and the permittivities, and pydefect 0.10.1 for the correction", "known_error": "Four deep acceptors' levels were 0.4 to 1.2 eV deeper than measured."}, "notes": ["Charges from +3 to −1 were calculated, in a supercell of 102 atoms whose images lie 10.0 Å apart. There, at one mean-value k-point, away from Γ, VASP relaxed 15 defect structures with PBEsol, and then, with r²SCAN, the best at each charge that the defect held. A relaxation stops, often at its first step in the second functional, once it is predicted to gain under 4 meV more in the first or 8 meV in the second, and that gain is counted. One that runs out of steps may have up to 50 meV left. The size correction (after Kumagai and Oba) uses a static permittivity of 18 to 47 by axis.", "VASP then ran DD-RSH-CAM on four of the defect's structures and on the perfect cell, with the atoms held. Those are the states that were stable in r²SCAN or might become so, and the hybrid hasn't tested any other charge. The valence-band top is the perfect cell's highest level, moved by r²SCAN's step from its k-point to the true top, and the gap of 6.0 eV is DD-RSH-CAM's by our DFT code. DD-RSH-CAM's share of exact exchange falls from 100% at short range to 20% at long range, which is the inverse of the crystal's electronic permittivity, and is half way between at 0.3 Å. Where a band edge is made of d levels whose shell isn't full, DD-RSH-CAM's gap can be far too wide: by 1 to 3 eV in the monoxides from MnO to NiO (Liu et al., 2020, J. Phys.: Condens. Matter 32, 015502). In our tests it is 0.7 eV too wide in TiO₂, whose shell is empty, and in LiCoO₂, whose cobalt has no moment, it is 6.5 eV where HSE06 gives 4.2.", "This Mg has no valence electron left to give once the defect's charge is −1, so at +1 the further holes are on the host's atoms. Only the nearest neighbours are listed, so longer bonds may be left out.", "The remaining notes are on the crystal's structure and ground state.", "In a wide-gap oxide of Ti, V, Nb, Ta, Mo or W, the gap in r²SCAN is typically 0 to 15% below the measured edge of absorption, by our tests."], "caution": "Some of these results are doubtful; see the notes after them.", "values": {"host_band_gap_eV": 6.01, "stable_charges": [1, 0, -1], "transition_levels": [{"charges": "+1/0", "above_valence_band_eV": 1.59, "below_conduction_band_eV": 4.42}, {"charges": "0/-1", "above_valence_band_eV": 1.89, "below_conduction_band_eV": 4.11}]}, "structure": {"cell": {"a": 13.235, "b": 4.991, "c": 12.79, "beta": 111.08}, "sites": [["Lu", "8f", 0.1883, -0.0021, 0.1156], ["Ti", "8f", 0.0319, 0.4815, 0.4031], ["Ti", "8f", 0.1118, 0.0161, 0.8236], ["O", "4e", 0, 0.6819, 0.25], ["O", "8f", 0.0427, 0.1607, 0.1681], ["O", "8f", 0.0763, 0.3504, 0.5551], ["O", "8f", 0.1275, 0.2024, 0.9545], ["O", "8f", 0.1641, 0.3103, 0.39], ["O", "8f", 0.2202, 0.1539, 0.7885]], "relaxed_in": "r²SCAN", "starting_structure": "a guess, made by putting other elements into another crystal's structure, and relaxing or resizing it with learned potentials"}, "ground_state": {"method": "r²SCAN", "program": "our DFT code", "energy_above_hull_meV_per_atom": 5, "magnetic_order": "none"}, "notes_on_the_results": {"notes": ["As the Fermi level rises through the gap, the defect's charge goes from +1 to 0, then −1. (+1/0) lies 1.59 eV above the valence-band top and 4.42 eV below the conduction-band bottom. (0/−1) lies 1.89 eV above the valence-band top and 4.11 eV below the conduction-band bottom.", "Counting from the valence-band top, the study from r²SCAN's energies, in HSE06's gap of 4.8 eV, has (+1/0) at 0.89 eV; (0/−1) at 0.95 eV. That puts (+1/0) 3.92 eV and (0/−1) 3.85 eV below HSE06's conduction-band bottom. That study's energy at a charge of 0 isn't plain r²SCAN's, whose self-interaction tends to spread a carrier. The trapped hole's energy is taken from its orbital, as calculated in the same structure without that carrier.", "At a charge of −1, it has 6 O at 2.12 to 2.49 Å, where Lu had 6 O at 2.18 to 2.40 Å. At a charge of 0, with one unpaired electron and 76% of the atoms' spin on one O, it has 6 O at 2.08 to 2.50 Å, where Lu had 6 O at 2.18 to 2.40 Å. At a charge of +1, it has 5 O at 2.00 to 2.23 Å, where Lu had 6 O at 2.18 to 2.40 Å (of which 1 O is now 2.61 Å away), and lies 0.3 Å off the site, and one O atom has moved 1.0 Å off its site, and two O have formed a bond of 1.50 Å.", "At a charge of +1, DD-RSH-CAM leaves a force of 1.1 eV/Å, net of any in the perfect cell, on an atom, so that state might gain up to some tenths of an eV by relaxing. With self-interaction taken out, the study in r²SCAN traps a hole 0.95 eV from the valence-band top, at a charge of 0. Methods can differ by half an eV or more on such a carrier, even on one structure."]}, "run_times": {"this_property": ["Our DFT code, r²SCAN DFPT permittivity and Born charges with their ground state (34 atoms, 30 k-points, further k-points of its own for the field's response): 49 s on 16 vCPUs (Intel Xeon).", "Our DFT code, RPA@r²SCAN dielectric matrix at one q-point with its ground state (34 atoms, 3 k-points, 1,644 empty bands, 150 eV screening cutoff): 51 s on 16 vCPUs (AMD EPYC).", "Our DFT code, DD-RSH-CAM single point (34 atoms, 25 k-points): 3.8 min on 16 vCPUs (Intel Xeon).", "Our DFT code, DD-RSH-CAM's screened stand-in single point with band energies (34 atoms, 25 k-points, bands at 5 k-points): 4.0 min on 16 vCPUs (AMD EPYC).", "Our DFT code, r²SCAN single point (34 atoms, 30 k-points): 36 s on 4 vCPUs (Intel Xeon).", "Our DFT code, HSE06 single point with band energies (34 atoms, 25 k-points, bands at 5 k-points): 3.6 min on 16 vCPUs (AMD EPYC).", "Our DFT code, r²SCAN single point with band energies (34 atoms, 54 k-points, bands at 4 k-points): 7 s on 16 vCPUs (AMD EPYC).", "Our DFT code, r²SCAN DFPT Γ-point phonons, permittivity and Born charges with their ground state (34 atoms, 30 k-points, further k-points of its own for the field's response): 2.1 min on 16 vCPUs (AMD EPYC).", "pydefect, finite-size charge corrections, 26 runs: 2 to 5 s each on 4 vCPUs, summing to 71 s.", "Its runs, timed or not, include those on the perfect crystal, and the semilocal search for the defect's structures."]}}